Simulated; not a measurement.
{"formula": "Pb2ZrTiO6", "space_group": "I4mm", "property": "Seebeck coefficient against doping and temperature", "of": {"carriers": "holes"}, "method": {"name": "Boltzmann equation at a constant relaxation time, on r²SCAN's bands with spin–orbit coupling", "program": "The DFT code and BoltzTraP2 26.3.1"}, "notes": ["BoltzTraP2 interpolated the bands from 204 k-points that symmetry leaves distinct, and misses further points near the edges by about 1 meV.", "Each mass is that of one parabolic band with as many holes and the same conductivity or Seebeck coefficient.", "The values without an axis are for grains of all orientations side by side.", "While one sign of carrier conducts, the coefficient depends on how the relaxation time changes with energy, and not on its length. The second set of values has scattering in proportion to the density of states, which in doped crystals missed measurements by more, nearly always falling short, and sometimes had the wrong sign.", "The highest power factor is sought among the dopings of 10¹⁷ to 10²¹ per cm³ that give the coefficient the carriers' own sign, and leave the Fermi level within 0.5 eV of the gap.", "Doping only moves the Fermi level in the static crystal's bands, which is crude at 10²¹ per cm³. Phonon drag and polarons are left out, and whether the crystal can be so doped or so heated isn't calculated.", "The remaining notes are on the crystal's structure and ground state.", "The gap in r²SCAN is typically 20 to 30% too narrow, by our tests."], "caution": "Some of these results are doubtful; see the notes after them.", "structure": {"cell": {"a": 5.679, "c": 8.428}, "sites": [["Pb", "4b", 0, 0.5, 0], ["Zr", "2a", 0, 0, 0.2235], ["Ti", "2a", 0, 0, 0.7208], ["O", "2a", 0, 0, 0.4527], ["O", "2a", 0, 0, 0.9351], ["O", "8c", 0.2427, 0.2427, 0.6829]], "relaxed_in": "r²SCAN", "starting_structure": "an ordered model of a disordered alloy, made by putting other elements into a structure from the Materials Project or the Crystallography Open Database and relaxing it with the learned potential PET-OMat"}, "values": {"net_doping_per_cm3": [1e+18, 1e+19, 1e+20, 1e+21], "seebeck_coefficient_microvolt_per_K": {"300 K": [495, 299, 123, 35], "600 K": [586, 388, 200, 71], "900 K": [645, 447, 255, 105]}, "seebeck_coefficient_with_scattering_by_density_of_states_microvolt_per_K": {"300 K": [448, 253, 85, -1], "600 K": [531, 334, 148, 8], "900 K": [581, 383, 190, 27]}, "seebeck_coefficient_by_axis_microvolt_per_K": {"a": {"300 K": [495, 299, 123, 33], "600 K": [585, 387, 198, 66], "900 K": [642, 444, 252, 99]}, "c": {"300 K": [493, 297, 124, 43], "600 K": [589, 392, 205, 87], "900 K": [657, 460, 269, 128]}}, "conductivity_over_relaxation_time_1e18_per_ohm_m_s": {"300 K": [0.047, 0.47, 4.6, 36], "600 K": [0.044, 0.44, 4.3, 34], "900 K": [0.04, 0.4, 3.9, 31]}, "conductivity_over_relaxation_time_by_axis_1e18_per_ohm_m_s": {"a": {"300 K": [0.057, 0.58, 5.6, 43], "600 K": [0.054, 0.54, 5.3, 40], "900 K": [0.049, 0.49, 4.7, 36]}, "c": {"300 K": [0.026, 0.26, 2.5, 22], "600 K": [0.024, 0.24, 2.4, 21], "900 K": [0.023, 0.23, 2.3, 20]}}, "fermi_level_below_the_valence_band_top_eV": {"300 K": [-0.09, -0.02, 0.07, 0.31], "600 K": [-0.23, -0.1, 0.03, 0.29], "900 K": [-0.39, -0.21, -0.02, 0.26]}, "conductivity_mass_in_electron_masses": {"300 K": [0.6, 0.6, 0.61, 0.78], "600 K": [0.64, 0.64, 0.65, 0.83], "900 K": [0.7, 0.7, 0.72, 0.92]}, "seebeck_mass_in_electron_masses": {"300 K": [1.0, 1.0, 1.0, 1.2], "600 K": [1.0, 1.0, 1.0, 1.2], "900 K": [1.1, 1.1, 1.1, 1.3]}, "highest_power_factor_over_relaxation_time_1e10_W_per_m_K2_s": {"300 K": 7.0, "600 K": 19, "900 K": 35}, "doping_at_that_power_factor_per_cm3": {"300 K": 8e+19, "600 K": 3e+20, "900 K": 6e+20}, "seebeck_coefficient_at_that_power_factor_microvolt_per_K": {"300 K": 135, "600 K": 133, "900 K": 130}, "gap_of_these_bands_eV": 2.55}, "ground_state": {"method": "r²SCAN", "program": "dft", "energy_above_hull_meV_per_atom": 31, "magnetic_order": "none"}, "notes_on_the_results": {"notes": ["The bands have a gap of 2.55 eV, against a gap of 2.61 eV without spin–orbit coupling.", "Within 0.3 eV of their top, the valence bands have maxima at the zone-boundary point k = (0.5, 0.5, 0) (2 valleys). Here k is in the reciprocal axes of the conventional cell. Valleys with a barrier of under 15 meV between them count as one.", "The remaining notes are on the crystal's structure and ground state.", "Another structure of this formula, one from the Materials Project in space group P4mm, lies 10 meV per atom below the crystal."], "on_the_method": {"known_error": "In our only tests with gaps over 1 eV in r²SCAN, on three oxides and TiCoSb, whose gaps reach 2.2 eV, it fell short of all 14 measured coefficients, typically by a third."}}, "run_times": {"this_property": ["r²SCAN+SOC single point with band energies, 3 runs (10 atoms, 75 k-points): from 14 s (bands at 76 k-points) to 25 s (bands at 124 k-points) on 16 vCPUs (AMD EPYC), summing to 54 s.", "BoltzTraP2, band interpolation and Boltzmann transport (10 atoms, 16 bands, 204 irreducible k-points): 10 s on 4 vCPUs (AMD EPYC).", "BoltzTraP2, band interpolation and search for valleys (10 atoms, 16 bands, 204 irreducible k-points): 3 s on 4 vCPUs (AMD EPYC).", "Together these used 15 vCPU-minutes."]}}